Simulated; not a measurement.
{"formula": "MoTe2", "space_group": "R3m", "property": "point defect", "of": {"defect": "Fe on Mo's site"}, "method": {"name": "r²SCAN+rVV10 supercell at one k-point, searched from several starting structures in PBEsol, corrected for its size, and set against HSE06's band edges", "program": "VASP 6.6.1, with our DFT code for the band edges and the permittivity, and pydefect 0.10.1 for the correction", "known_error": "Twenty-nine levels of Ti to Cu, nearly all in tetrahedral semiconductors, were 0.2 eV from measured ones on average, but both in gaps of over 3.5 eV were 0.8 too high; formation energies were 0.5 eV off for Schottky and Frenkel pairs, nearly all in halides, and a like calculation of neutral oxygen vacancies was 0.8 eV off."}, "notes": ["Charges from +2 to −4 were calculated, in a supercell of 48 atoms whose images lie 10.8 Å apart. There, at one mean-value k-point, away from Γ, VASP relaxed 31 defect structures with PBEsol, and then, with r²SCAN+rVV10, the best at each charge that the defect held. A relaxation stops, often at its first step in the second functional, once it is predicted to gain under 4 meV more in the first or 8 meV in the second, and that gain is counted. One that runs out of steps may have up to 50 meV left. The size correction (after Kumagai and Oba) uses a static permittivity of 9 to 20 by axis.", "The remaining notes are on the crystal's structure and ground state.", "Without spin–orbit coupling, a narrow gap in r²SCAN+rVV10 of a compound of Sb, Te, Hg or Tl can be too wide as well as too narrow."], "caution": "Some of these results are doubtful; see the notes after them.", "values": {"host_band_gap_eV": 1.25, "stable_charges": [2, 1, 0, -1, -2], "transition_levels": [{"charges": "+2/+1", "above_valence_band_eV": 0.14, "below_conduction_band_eV": 1.1}, {"charges": "+1/0", "above_valence_band_eV": 0.18, "below_conduction_band_eV": 1.06}, {"charges": "0/-1", "above_valence_band_eV": 0.65, "below_conduction_band_eV": 0.59}, {"charges": "-1/-2", "above_valence_band_eV": 1.18, "below_conduction_band_eV": 0.07}], "formation_energy_with_fermi_level_at_valence_band_top_eV": {"+2": 0.92, "+1": 1.07, "0": 1.25, "-1": 1.91, "-2": 3.08, "-3": 4.39}, "formation_energy_with_fermi_level_in_mid_gap_eV": 1.25, "growth_for_these_energies": {"favours_the_defect": "most", "chemical_potentials_from_elements_at_0_K_eV": {"Fe": -0.1, "Mo": -0.7}, "in_equilibrium_with": ["solid FeTe₂ from the Materials Project"]}, "unpaired_electrons": {"+2": 0, "+1": 1, "0": 2, "-1": 3, "-2": 4}, "capture_of_a_carrier": {"charge_before": -1, "captures": "hole", "zero_phonon_line_eV": 0.65, "relaxation_energy_eV": 0.06, "mean_phonon_energy_meV": null, "huang_rhys_factor": null, "classical_barrier_to_nonradiative_capture_eV": null, "emission_peak_if_radiative_eV": 0.6, "emission_width_at_300_K_eV": 0.13}}, "structure": {"cell": {"a": 3.546, "c": 21.336}, "sites": [["Mo", "3a", 0, 0, 0], ["Te", "3a", 0, 0, 0.2494], ["Te", "3a", 0, 0, 0.4174]], "relaxed_in": "r²SCAN+rVV10", "starting_structure": "a calculated one from the Alexandria database"}, "ground_state": {"method": "r²SCAN+rVV10", "program": "our DFT code", "energy_above_hull_meV_per_atom": 0, "magnetic_order": "none"}, "notes_on_the_results": {"notes": ["Aligned by the mean electrostatic potential, HSE06's valence-band top lies 0.22 eV below r²SCAN+rVV10's, and its conduction-band bottom 0.12 eV above r²SCAN+rVV10's, whose gap is 0.91 eV with the supercell's settings. These values leave out spin–orbit coupling, which narrows the ground state's gap by 0.02 eV. Unless it is said below, a deep level stays put while those edges move, so its depth changes by that edge's shift.", "At a charge of −2, with four unpaired electrons and 67% of the atoms' spin on one Fe, it has 6 Te at 2.62 to 2.73 Å, where Mo had 6 Te at 2.72 Å. At a charge of −1, with three unpaired electrons and 56% of the atoms' spin on one Fe, it has 6 Te at 2.61 Å, where Mo had 6 Te at 2.72 Å. At a charge of 0, with two unpaired electrons and 55% of the atoms' spin on one Fe, it has 6 Te at 2.59 to 2.63 Å, where Mo had 6 Te at 2.72 Å. At a charge of +1, with one unpaired electron and 73% of the atoms' spin on six Mo and one Fe, it has 6 Te at 2.57 to 2.61 Å, where Mo had 6 Te at 2.72 Å. At a charge of +2, it has 6 Te at 2.60 Å, where Mo had 6 Te at 2.72 Å.", "At a charge of −1 the defect can capture a hole from the valence-band top, which frees 0.65 eV. The atoms then move, by 2.6 amu^½ Å in mass-weighted distance, and give 0.06 eV to phonons, so the emission peaks at 0.60 eV. They relax too little within the cell for the phonons' energy to be told from noise, but by a classical estimate the band is 0.13 eV wide at half its height at 300 K. As it came, that energy is 17 meV, for a Huang–Rhys factor of 3.5, which is only for information. The two states' parabolas cross 1.5 eV up, which is the classical barrier to capture without light. Any error in HSE06's gap passes into these energies. This isn't the light of a transition within Fe's own d or f shells, which wasn't calculated. With so little relaxation the barrier can't be told from noise either. In our tests in GaN, this method's emission peaks were 0.15 to 0.9 eV too low.", "Where Fe has a partly filled d or f shell, its levels are less sure, since r²SCAN misplaces such a shell. That near the valence-band top, and at so high a charge, (+2/+1) may not lie in the gap at all, given the error of the correction for the cell's size. That near the conduction-band bottom, and at so high a charge, (−1/−2) may not lie in the gap at all, given the error of the correction for the cell's size.", "At a charge of −3, where it isn't stable, the last carriers may be the band's own, which only so small a cell holds near the defect. The level (+2/+1) lies inside r²SCAN's own valence band, and would leave the gap if it moved with that edge to HSE06's. The level (+1/0) lies inside r²SCAN's own valence band, and would leave the gap if it moved with that edge to HSE06's. The level (−1/−2) lies inside r²SCAN's own conduction band, and would leave the gap if it moved with that edge to HSE06's. The charge +1 is stable by only 0.02 eV, which is within this method's error, so it may not be stable at all. Only the nearest neighbours are listed, so longer bonds may be left out."]}, "run_times": {"this_property": ["Our DFT code, r²SCAN single point, 2 runs (3 atoms): 6 s (196 k-points) and 7 s (578 k-points) on 4 vCPUs (AMD EPYC).", "Our DFT code, r²SCAN single point with band energies, 3 runs (3 atoms): from 7 s (196 k-points, bands at 95 k-points) to 7 s (256 k-points, bands at 4 k-points) on 4 vCPUs (AMD EPYC), summing to 21 s.", "Our DFT code, HSE06 single point with band energies (3 atoms, 256 k-points, bands at 4 k-points): 49 s on 16 vCPUs (AMD EPYC).", "Our DFT code, r²SCAN DFPT Γ-point phonons, permittivity and Born charges with their ground state (3 atoms, 338 k-points, further k-points of its own for the field's response): 42 s on 4 vCPUs (AMD EPYC).", "pydefect, finite-size charge corrections, 35 runs: 2 to 5 s each on 4 vCPUs, summing to 90 s.", "Its runs, timed or not, include those on the perfect crystal, and any on an element, but not those behind its hull of competing phases."]}}